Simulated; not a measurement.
{"step": "SiOCH(CH2N(CH3)2)(CH3)* → dmap* + Si*", "abbreviations": {"dmap": "1-dimethylamino-2-propoxide, C5H12NO"}, "face": "Cu(111)", "about": "Part of a network of reactions for the thermal atomic layer deposition of Cu on itself. The slab was cut from the crystal at rev-vdW-DF2's lattice (a = 3.608 Å), and is 6.2 Å thick, with its lowest 50% of atoms held. In rev-vdW-DF2's tests of this slab with Cl, CO and an adatom, a finer k-mesh than the energies' moved an energy of adsorption by up to 0.02 eV (1.4%), a wider cell (where the site was the same) by 0.03 eV (2.2%), and more held layers by 0.04 eV (3.0%), where the percentages are of those energies' mean size.", "method": "Plane-wave PAW DFT in our DFT code. rev-vdW-DF2 made the structures and vibrations, from starts that learned potentials proposed, and r²SCAN+rVV10, optB88-vdW and RPBE are single points on those structures. optB88-vdW is close kin to rev-vdW-DF2, so their agreement shows little, and RPBE has no dispersion, so it binds large fragments too weakly. A star marks what is adsorbed. Each fragment is alone in its cell on a clean face, where a film that grows is crowded and rough. Energies are electronic, with no zero-point energy unless they say so. The slab is Cu64, with its lowest 32 atoms held, in a cell of 0.90 nm² by 25 Å, with a dipole correction. Its k-mesh is 2×2 shifted for structures and 4×4 shifted for energies, which are extrapolated from a Gaussian smearing of 0.2 eV. Each energy had a search for lower electronic states. rev-vdW-DF2's also tested for a magnet, and the other methods have spin only where it found one. Wavenumbers are with the slab held still, so by the reduced mass the stretch of a bond to one of its atoms is too low, by up to about half where that atom is much the lighter. Reactants and products are each at their lowest found, and apart, from runs that aren't among those timed here. Atoms count as bonded within 1.22 times the sum of their covalent radii plus 0.1 Å, and hollows of different stacking aren't told apart.", "search": "The learned potential PET-MAD began 18 scans and 40 guesses with the bonds half made, and refined the lowest, which it also tried at 24 other places. Another learned potential climbed from 32 copies of the lowest tops. DFT tried 3 of the lowest paths, and a lower one may exist. Moves between sites and conformers are taken to be faster than the step. One calculator jumped between all these structures, which is the likely cause of any warning on its trajectory's energy.", "known_errors": ["Against 15 barriers of small molecules on Ru, Rh, Ir and NiAl, derived from measurements (three are those of functionals that match molecular beams, one of them RPBE), the mean absolute error was 0.41 eV (46% of the mean size) in rev-vdW-DF2, 0.50 (55%) in r²SCAN+rVV10, 0.35 (39%) in optB88-vdW and 0.16 (18%) in RPBE. On average rev-vdW-DF2 put the 7 from the gas 0.56 eV (77%) too low, the 5 splittings on the surface 0.29 eV (31%) too low and the 3 recombinations 0.28 eV (22%) too high. In rev-vdW-DF2, 29 differences between them of over 0.2 eV (0.87 on average) were 58% off, and 86% had the right sign. So rev-vdW-DF2 missed our pass mark (0.2 eV and 25%, with differences under 50% off and 85% right in sign). RPBE met it. Trends between faces are barely tested. No measured case had a halogen, a precursor or a large ligand, or was on Mo or a silicide.", "A random 162 steps were searched again on PET-MAD alone, about three times as hard and from another seed. In rev-vdW-DF2 its top was over 0.1 eV lower (about 14% of a typical barrier) in 24, and that much higher in 11. Only 10 of the lower ones were converged saddles that lead to the products, and those were at most 0.5 eV lower.", "As a test of the program alone, VASP made r²SCAN+rVV10 single points on the same structures for 1099 steps of smaller fragments without spin. Its barriers differed from our DFT code's by a mean 0.004 eV (0.6% of their mean size), and by at most 0.03."], "outcome": "The top is a saddle that was converged on DFT's forces, with a negative curvature along its mode. DFT relaxations from its two sides gave the structures before and after it. Those could stop at 0.05 eV/Å, so either may be a shelf and no true minimum.", "top_above_the_reactants_eV": {"rev-vdW-DF2": 1.15, "r²SCAN+rVV10": 1.16, "optB88-vdW": 1.13, "RPBE": 1.57, "range": "0.44 eV, 35% of their mean size (0.03 eV without RPBE)"}, "reaction_energy_eV": {"rev-vdW-DF2": 0.75, "r²SCAN+rVV10": 0.6, "optB88-vdW": 0.74, "RPBE": 1.16, "range": "0.56 eV, 69% of their mean size (0.15 eV without RPBE)", "signs": "agree"}, "rates": {"about": "By transition-state theory, at kT/h over the highest in free energy of the top and the two sides, with no tunnelling, diffusion or count of equivalent paths. Where two fragments meet, a constant is per site, and is to be multiplied by both coverages. The adsorbate's atoms vibrate harmonically on a rigid slab, with imaginary modes and those under 50 cm⁻¹ raised to that, which understates the entropy of what is loosely bound.", "°C": [200, 300, 400], "forward": {"rev-vdW-DF2_zero_point_change_to_the_top_eV": -0.04, "rev-vdW-DF2_prefactor_over_the_top_at_300_°C_per_s": "3.4e+12", "log10_rate_constant_per_s": {"rev-vdW-DF2": [0.7, 2.8, 4.3], "r²SCAN+rVV10": [0.7, 2.8, 4.2], "optB88-vdW": [0.9, 3.0, 4.4], "RPBE": [-3.8, -0.9, 1.1], "range": [4.7, 3.9, 3.3], "range_without_RPBE": [0.2, 0.2, 0.2]}}, "backward": {"rev-vdW-DF2_zero_point_change_to_the_top_eV": -0.03, "rev-vdW-DF2_prefactor_over_the_top_at_300_°C_per_s": "6.6e+12", "log10_rate_constant_per_s": {"rev-vdW-DF2": [8.7, 9.5, 10.0], "r²SCAN+rVV10": [7.1, 8.1, 8.9], "optB88-vdW": [8.9, 9.6, 10.1], "RPBE": [8.6, 9.4, 9.9], "range": [1.8, 1.5, 1.2], "range_without_RPBE": [1.8, 1.5, 1.2]}}}, "in_rev-vdW-DF2": {"apart": {"SiOCH(CH2N(CH3)2)(CH3)*": "Si to 3 Cu", "dmap*": "O to 3 Cu; N to 1 Cu", "Si*": "Si to 3 Cu"}, "along_the_path": {"before": {"eV_against_the_top_on_the_structures_mesh": -1.07, "parting_O19–Si20_Å": 1.64, "bonded": "Si to 3 Cu"}, "top": {"eV_against_the_top_on_the_structures_mesh": 0.0, "parting_O19–Si20_Å": 2.56, "bonded": "N to 1 Cu; O to 2 Cu; Si to 3 Cu"}, "after": {"eV_against_the_top_on_the_structures_mesh": -0.28, "parting_O19–Si20_Å": 3.72, "bonded": "O to 3 Cu; Si to 3 Cu"}}, "at_the_top": {"bonds_to_the_slab_Å": {"N10–Cu(s)": [2.26], "O19–Cu(s)": [2.07, 2.14], "Si20–Cu(s)": [2.26, 2.34, 2.4]}, "own_bonds_Å": {"C1–C5": 1.53, "C5–C7": 1.53, "C7–N10": 1.48, "N10–C11": 1.48, "N10–C15": 1.48, "C5–O19": 1.43}, "bader_charge_e": -0.2, "bader_charges_e": {"C1": 0.01, "C5": 0.51, "C7": 0.29, "N10": -0.93, "C11": 0.29, "C15": 0.29, "O19": -1.07, "Si20": 0.34}, "work_function_eV": {"clean": 5.02, "with_it": 3.85}, "d_band_centre_of_the_bonded_atoms_when_clean_eV": -2.44, "largest_move_of_a_slab_atom_Å": 0.23, "wavenumbers_cm-1": "108i 57 60 66 135 141 167 182 188 203 223 246 291 298 317 340 367 439 461 498 535 812 832 899 915 991 1006 1033 1065 1077 1112 1147 1165 1221 1262 1291 1311 1344 1356 1381 1400 1415 1421 1425 1429 1436 1441 1446 2847 2868 2871 2876 2919 2923 2964 2978 2992 3003 3011 3023", "structure_Å": "C1 0.00 0.00 3.45; H2 0.27 -0.25 4.49; H3 -0.31 1.05 3.42; H4 0.89 -0.12 2.81; C5 -1.13 -0.89 2.95; H6 -2.02 -0.73 3.59; C7 -0.70 -2.36 3.05; H8 0.27 -2.49 2.55; H9 -0.56 -2.58 4.13; N10 -1.64 -3.36 2.48; C11 -3.00 -3.15 3.00; H12 -3.41 -2.19 2.65; H13 -3.65 -3.96 2.63; H14 -3.01 -3.17 4.11; C15 -1.18 -4.69 2.93; H16 -1.20 -4.76 4.03; H17 -0.15 -4.86 2.58; H18 -1.83 -5.47 2.50; O19 -1.49 -0.53 1.61; Si20 -2.90 1.60 1.74; Cu(s) -1.57 -3.33 0.22; Cu(s) -2.88 -1.07 0.08; Cu(s) -0.24 -1.07 0.04; Cu(s) -4.19 1.09 -0.04; Cu(s) -2.81 3.34 0.08; Cu(s) -1.47 1.22 -0.08"}}, "run_times": ["a search for a fragment's poses with the learned potential PET-MAD (84 atoms): 799 s on 16 vCPUs (AMD EPYC).", "a search for a step's saddles with the learned potential PET-MAD (84 atoms): 2,374 s on 16 vCPUs (Intel Xeon).", "rev-vdW-DF2 search for a saddle and its ends in our DFT code, with the learned potential PET-MAD choosing the steps (84 atoms): 1,520 s on 16 vCPUs (Intel Xeon).", "rev-vdW-DF2 relaxation of a slab in our DFT code (64 atoms): 33 s on 16 vCPUs (AMD EPYC).", "rev-vdW-DF2 single point on a slab in our DFT code, with a search for lower electronic states, 3 runs (64 to 84 atoms): 22 to 571 s each on 16 vCPUs (AMD EPYC).", "r²SCAN+rVV10 single point on a slab in our DFT code, with a search for lower electronic states, 2 runs (64 to 84 atoms): 210 to 273 s each on 16 vCPUs (AMD EPYC).", "optB88-vdW single point on a slab in our DFT code, with a search for lower electronic states, 2 runs (64 to 84 atoms): 73 to 168 s each on 16 vCPUs (AMD EPYC, Intel Xeon).", "RPBE single point on a slab in our DFT code, with a search for lower electronic states, 2 runs (64 to 84 atoms): 50 to 83 s each on 16 vCPUs (AMD EPYC, Intel Xeon).", "searches for saddles and their ends with a learned potential, and not DFT (84 atoms): 34 s on one shared H100.", "rev-vdW-DF2 force constants of an adsorbate by finite differences in our DFT code, 4 runs (84 atoms): 426 to 2,164 s each on 16 vCPUs (AMD EPYC, Intel Xeon)."]}